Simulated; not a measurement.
{"material": "W2NiP3", "space_group": "C2/m (12)", "method": "Plane-wave PAW DFT in our DFT code, on a perfect, fully ordered crystal, which may really be disordered, or stable only at another pressure or temperature. The main method, r²SCAN, relaxed it at 0 K within its space group, and searched its primitive cell for a lower electronic or magnetic state. Its Fermi surface is in r²SCAN, PBEsol, LAK (the meta-GGA of Lebeda, Aschebrock and Kümmel), HSE06 and r²SCAN with spin–orbit coupling, all from that structure and any moments, with no further search. Spin–orbit coupling is left out unless it's named. The interpolated bands were cut into sheets at a row of energies, for a thermal mean at 295 K, and Chambers's formula was summed over the electrons' semiclassical orbits on them, without magnetic breakdown. Except in any section on phonons, the scattering isn't calculated. Every state is assumed to have either the same mean free path λ or the same relaxation time, whose size then cancels from the weak-field Hall coefficient. In r²SCAN with spin–orbit coupling the sheets are the program's coarser ones, since the run with the usual ones failed. The Hall tensors for assumed scattering in r²SCAN with spin–orbit coupling, at 295 K, and any bands' parts of them, come instead from further runs, in which our own code summed the weak-field limit of Chambers's formula over the sheets' triangles, with no orbits. Those sheets were cut at the usual accuracy, though in r²SCAN with spin–orbit coupling without the program's optional refinement.", "definitions": "The Hall tensor R is that of E = (R B) × J, and is negative for electrons. Its mean is a third of its trace. The Hall density is 1/|eR|, from that mean, and counts the carriers only for a single round pocket. ρλ is the resistivity times an equal path, and its mean is that of the mean conductivity. The Hall mobility is the size of the mean R over the mean resistivity, so in an anisotropic metal it mixes directions. It's left out where the anisotropy is extreme, or puts it above the mobility for every choice of axes. The ballistic conductance is per area of the named plane. x lies along a, y in the plane of a and b, and z at right angles to both.", "tests": "Our tests, as shares of a Hall tensor's largest component (or of 0.5e-10 m³/C, if that is more), for assumed scattering: in the main method, finer meshes and sheets moved about 4,000 metals' tensors at 0 K by a median 0.3%, about one in 100 by over 10%, and the worst by 56%. Our own sum over the triangles stands in for the orbits where the usual sheets failed, where ρλ differs over tenfold between directions, or where the tensors at 0 and 295 K lie very far apart. In PBEsol, VASP with BoltzTraP2 repeated 131 cells of up to 8 atoms within a median 2.5% for equal paths and 5% for equal times, though a tenth were over about 20% off, and the worst 73%. The finer settings moved the mean transverse magnetoresistance at 100 T nm by a median 0.3% of itself and up to 20%, where it's over 0.001%. HSE06's k-mesh is twice as coarse as the others', and neither it nor the phonons' meshes were tested.", "lab_check": "Our Hall coefficients missed their lab check, which was fixed beforehand for equal paths. In 15 nonmagnetic compounds at room temperature, two of them silicides and none an aluminide, the main method's differed from the measured ones by a median 59%, with one sign wrong, and 5 of 14 elements' signs were wrong too. For equal times the compounds' differed by 57%, with no sign wrong. With the phonons' own scattering they differed by 39%, with no sign wrong, in the 14 that gave a value. Most of the measurements are of films or were read off figures, and three doubtful ones were left out. Other studies of three of our worst misses, which we looked for only afterwards, differ from those used by up to tenfold and lie nearer to ours, so these figures may overstate our errors up to twofold.", "doubts": ["Some of these results are doubtful; see the notes after them."], "with_the_phonons'_scattering": "Its phonons weren't calculated, so its stability is unchecked too.", "Hall_coefficient_at_295_K_for_assumed_scattering_1e-10_m3_C": {"r²SCAN": {"equal_mean_free_paths": {"xx": 6.33, "xz": -2.06, "yy": -4.75, "zx": -2.41, "zz": 2.27, "mean": 1.28}, "equal_relaxation_times": {"xx": 3.67, "xz": -0.614, "yy": -3.98, "zx": -0.854, "zz": 2.12, "mean": 0.602}}, "PBEsol": {"equal_mean_free_paths": {"xx": 5.63, "xz": -2.05, "yy": -4.85, "zx": -2.31, "zz": 1.73, "mean": 0.836}, "equal_relaxation_times": {"xx": 2.92, "xz": -0.244, "yy": -4.18, "zx": -0.433, "zz": 1.77, "mean": 0.169}}, "LAK": {"equal_mean_free_paths": {"xx": 6.25, "xz": -1.87, "yy": -4.12, "zx": -2.07, "zz": 3.33, "mean": 1.82}, "equal_relaxation_times": {"xx": 3.82, "xz": -1.35, "yy": -3.83, "zx": -1.22, "zz": 3.37, "mean": 1.12}}, "HSE06": {"equal_mean_free_paths": {"xx": 10.4, "xz": -2.11, "yy": -2.72, "zx": -2.91, "zz": 5.14, "mean": 4.28}, "equal_relaxation_times": {"xx": 7.67, "xz": -1.53, "yy": -2.43, "zx": -1.88, "zz": 5.59, "mean": 3.61}}, "r²SCAN with spin–orbit coupling": {"equal_mean_free_paths": {"xx": 6.04, "xz": -1.97, "yy": -5.29, "zx": -2.45, "zz": 1.73, "mean": 0.826}, "equal_relaxation_times": {"xx": 2.43, "xz": -1.02, "yy": -6.22, "zx": -1.51, "zz": -0.293, "mean": -1.36}}}, "its_mean_for_equal_paths": {"sign": "All 5 methods with a value have it positive, though they share that assumption.", "range_across_methods_1e-10_m3_C": 3.45, "as_percent_of_their_mean_size": 190.0, "equal_times_give_the_opposite_sign_in": ["r²SCAN with spin–orbit coupling"]}, "from_that_mean": {"r²SCAN": {"sign": "as of holes", "Hall_density_1e22_per_cm3": 4.86, "Hall_density_per_atom": 0.68, "Hall_mobility_for_each_nm_of_path_cm2_V_s": 0.584}, "PBEsol": {"sign": "as of holes", "Hall_density_1e22_per_cm3": 7.46, "Hall_density_per_atom": 1.04, "Hall_mobility_for_each_nm_of_path_cm2_V_s": 0.39}, "LAK": {"sign": "as of holes", "Hall_density_1e22_per_cm3": 3.43, "Hall_density_per_atom": 0.481, "Hall_mobility_for_each_nm_of_path_cm2_V_s": 0.811}, "HSE06": {"sign": "as of holes", "Hall_density_1e22_per_cm3": 1.46, "Hall_density_per_atom": 0.204, "Hall_mobility_for_each_nm_of_path_cm2_V_s": 1.77}}, "by_band_in_r²SCAN_for_equal_paths": {"about": "The bands near the Fermi level, upwards in energy, but for those with next to no part. Two that a screw axis sticks together on a face of the zone count as one.", "bands": [{"percent_of_the_conductivity": 7.3, "part_of_the_mean_Hall_coefficient_1e-10_m3_C": 1.66}, {"percent_of_the_conductivity": 43.7, "part_of_the_mean_Hall_coefficient_1e-10_m3_C": 4.91}, {"percent_of_the_conductivity": 49.1, "part_of_the_mean_Hall_coefficient_1e-10_m3_C": -5.29}]}, "magnetoresistance": {"about": "The rise of the resistivity in a field, in % and to no finer than 0.001, for equal paths. It depends only on the field times the path. A mean is over fields and currents along x, y and z. These values have no lab check.", "transverse_mean": {"r²SCAN": {"100 T nm": 2.3, "1000 T nm": 67.0}, "PBEsol": {"100 T nm": 2.3, "1000 T nm": 65.0}, "LAK": {"100 T nm": 2.4, "1000 T nm": 68.0}, "HSE06": {"100 T nm": 2.4, "1000 T nm": 71.0}, "r²SCAN with spin–orbit coupling": {"100 T nm": 1.9, "1000 T nm": 64.0}}, "longitudinal_mean": {"r²SCAN": {"100 T nm": 1.5, "1000 T nm": 33.0}, "PBEsol": {"100 T nm": 1.5, "1000 T nm": 33.0}, "LAK": {"100 T nm": 1.6, "1000 T nm": 34.0}, "HSE06": {"100 T nm": 1.5, "1000 T nm": 35.0}, "r²SCAN with spin–orbit coupling": {"100 T nm": 1.2, "1000 T nm": 30.0}}, "in_r²SCAN_at_100_T_nm": {"field along x": {"current along x": 0.95, "current along y": 2.1, "current along z": 1.6}, "field along y": {"current along x": 2.2, "current along y": 2.0, "current along z": 2.7}, "field along z": {"current along x": 2.2, "current along y": 3.2, "current along z": 1.7}}}, "Fermi_surface": {"r²SCAN": {"rho_lambda_1e-16_ohm_m2": {"xx": 18.5, "xz": 3.88, "yy": 29.5, "zx": 3.88, "zz": 22.4, "mean": 22.0}, "mean_speed_1e5_m_s": 3.64, "ballistic_conductance_1e15_S_m2": {"(001)": 0.347, "(100)": 0.362, "(010)": 0.286, "(110)": 0.291, "(101)": 0.315, "(011)": 0.294, "(111)": 0.293}}, "PBEsol": {"rho_lambda_1e-16_ohm_m2": {"xx": 17.9, "xz": 3.31, "yy": 29.2, "zx": 3.31, "zz": 21.4, "mean": 21.4}, "mean_speed_1e5_m_s": 3.45, "ballistic_conductance_1e15_S_m2": {"(001)": 0.358, "(100)": 0.374, "(010)": 0.289, "(110)": 0.295, "(101)": 0.328, "(011)": 0.298, "(111)": 0.3}}, "LAK": {"rho_lambda_1e-16_ohm_m2": {"xx": 18.9, "xz": 4.44, "yy": 29.9, "zx": 4.44, "zz": 23.3, "mean": 22.4}, "mean_speed_1e5_m_s": 3.73, "ballistic_conductance_1e15_S_m2": {"(001)": 0.337, "(100)": 0.354, "(010)": 0.282, "(110)": 0.286, "(101)": 0.304, "(011)": 0.289, "(111)": 0.287}}, "HSE06": {"rho_lambda_1e-16_ohm_m2": {"xx": 20.8, "xz": 5.11, "yy": 32.9, "zx": 5.11, "zz": 24.4, "mean": 24.2}, "mean_speed_1e5_m_s": 4.42, "ballistic_conductance_1e15_S_m2": {"(001)": 0.324, "(100)": 0.324, "(010)": 0.259, "(110)": 0.264, "(101)": 0.283, "(011)": 0.265, "(111)": 0.264}}, "r²SCAN with spin–orbit coupling": {"rho_lambda_1e-16_ohm_m2": {"xx": 19.6, "xz": 4.19, "yy": 32.6, "zx": 4.19, "zz": 23.1, "mean": 23.3}, "mean_speed_1e5_m_s": 3.4, "ballistic_conductance_1e15_S_m2": {"(001)": 0.332, "(100)": 0.34, "(010)": 0.262, "(110)": 0.268, "(101)": 0.301, "(011)": 0.272, "(111)": 0.272}}}, "at_0_K": {"Hall_coefficient_1e-10_m3_C": {"r²SCAN": {"equal_mean_free_paths": {"xx": 6.13, "xz": -1.98, "yy": -5.63, "zx": -2.49, "zz": 1.41, "mean": 0.638}, "equal_relaxation_times": {"xx": 3.64, "xz": -0.197, "yy": -3.94, "zx": -0.669, "zz": 1.4, "mean": 0.366}}}, "largest_change_of_a_component_with_finer_meshes_and_sheets_in_r²SCAN": {"equal_mean_free_paths": {"1e-10_m3_C": 0.009, "percent_of_the_largest_component": 0.1}, "equal_relaxation_times": {"1e-10_m3_C": 0.016, "percent_of_the_largest_component": 0.4}}}, "copper_calculated_likewise": {"Hall_coefficient_at_295_K_1e-10_m3_C": {"with_the_phonons'_scattering": {"r²SCAN": -0.399, "PBEsol": -0.389, "RPBE": -0.477}, "equal_mean_free_paths": {"r²SCAN": -0.357, "PBEsol": -0.358, "LAK": -0.35, "HSE06": -0.375}, "equal_relaxation_times": {"r²SCAN": -0.452, "PBEsol": -0.453, "LAK": -0.444, "HSE06": -0.472}}, "transverse_magnetoresistance_at_100_T_nm_percent": {"r²SCAN": 0.027, "PBEsol": 0.027, "LAK": 0.027, "HSE06": 0.028}}, "structure_in_r²SCAN": {"conventional_cell": {"lengths_A": [12.5827, 3.2674, 8.4701], "angles_deg": [90.0, 105.17, 90.0]}, "primitive_vectors_A": [[6.2914, -1.6337, 0.0], [6.2914, 1.6337, 0.0], [-2.2158, 0.0, 8.1751]], "fractional_sites": [["W", 0.1747, 0.1747, 0.8753], ["W", 0.8253, 0.8253, 0.1247], ["W", 0.3227, 0.3227, 0.6313], ["W", 0.6773, 0.6773, 0.3687], ["Ni", 0.0, 0.0, 0.0], ["Ni", 0.5, 0.5, 0.5], ["P", 0.0193, 0.0193, 0.3099], ["P", 0.9807, 0.9807, 0.6901], ["P", 0.3185, 0.3185, 0.3447], ["P", 0.6815, 0.6815, 0.6553], ["P", 0.3746, 0.3746, 0.9369], ["P", 0.6254, 0.6254, 0.0631]]}, "notes_on_the_results": {"doubts": ["In HSE06 the program warned of a possible lower state, with a gap or unpaired spins, though true metals can get that warning too. None was searched for.", "In r²SCAN its bands' parts of the mean Hall coefficient for equal paths nearly cancel, so unequal scattering could change even its sign."]}, "run_times": ["r²SCAN relaxation of the crystal, with a search for lower electronic states, in our DFT code (12 atoms): 614 s on 32 vCPUs (AMD EPYC).", "r²SCAN Fermi sheets at 295 K, with their orbits in a magnetic field, in our DFT code (12 atoms): 482 s on 16 vCPUs (Intel Xeon).", "r²SCAN Fermi sheets at 0 K, with their orbits in a magnetic field, in our DFT code, 2 runs (12 atoms): 94 to 235 s each on 16 vCPUs (Intel Xeon).", "PBEsol Fermi sheets at 295 K, with their orbits in a magnetic field, in our DFT code (12 atoms): 185 s on 16 vCPUs (Intel Xeon).", "LAK Fermi sheets at 295 K, with their orbits in a magnetic field, in our DFT code (12 atoms): 521 s on 16 vCPUs (Intel Xeon).", "HSE06 Fermi sheets at 295 K, with their orbits in a magnetic field, in our DFT code (12 atoms): 350 s on 16 vCPUs (AMD EPYC).", "r²SCAN with spin–orbit coupling Fermi sheets at 295 K, with their orbits in a magnetic field, in our DFT code, in which at least one calculation stopped for want of memory: 817 s on 16 vCPUs (Intel Xeon).", "r²SCAN with spin–orbit coupling Fermi sheets at 295 K, with their orbits in a magnetic field, in our DFT code (12 atoms): 308 s on 16 vCPUs (AMD EPYC 9755).", "r²SCAN with spin–orbit coupling Fermi sheets at 295 K, for the sum over their triangles, in our DFT code (12 atoms): 1,318 s on 16 vCPUs (Intel Xeon)."]}